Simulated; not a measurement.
{"formula": "Ti2GeC", "space_group": "P6_3/mmc", "property": "sound speeds, the Debye temperature, and rough estimates of the thermal conductivity", "method": {"name": "Christoffel's equation for sound, starting from the crystal as relaxed in r²SCAN+D3", "program": "dft", "run_in": "r²SCAN+D3", "by_quantity": ["Debye temperature, longitudinal speed of sound, transverse speed of sound: r²SCAN+D3, from the elastic constants"], "in_general": "The elastic constants, from strained cells in the ground state's own method, give the speeds and the Debye temperature. Cahill's model gives the conductivity of a glass, and Slack's formula a rough one for the crystal, with no scattering calculated and the anharmonicity guessed from Poisson's ratio. In our test on 51 measured crystals, with r²SCAN's elastic constants, Slack's was typically off by a factor of 2.6, either way. The ground state's own program gives the stresses. Our own scripts fit the elastic constants to them, and apply the published formulas."}, "values": {"longitudinal_sound_speed_of_a_polycrystal_in_km/s": 7.63, "shear_sound_speed_of_a_polycrystal_in_km/s": 4.57, "Debye_mean_of_the_sound_speeds_in_km/s": 5.05, "highest_sound_speed_in_any_direction_in_km/s": 7.8, "lowest_sound_speed_in_any_direction_in_km/s": 4.31, "acoustic_impedance_of_a_polycrystal_in_MRayl": 43.7, "Debye_temperature_from_the_elastic_constants_in_K": 638, "least_lattice_thermal_conductivity_at_300_K_by_Cahill's_model_in_W/(m_K)": 1.31, "lattice_thermal_conductivity_at_300_K_by_Slack's_formula_in_W/(m_K)": null}, "structure": {"cell": {"a": 3.066, "c": 12.849}, "sites": [["Ti", "4f", "1/3", "2/3", 0.5897], ["Ge", "2c", "1/3", "2/3", 0.25], ["C", "2a", 0, 0, 0]], "relaxed_in": "r²SCAN+D3", "starting_structure": "a calculated one from the Materials Project"}, "notes_on_the_results": {"notes": ["Sound, from the elastic constants by the DFT code's r²SCAN+D3: in a polycrystal 7.63 km/s lengthwise and 4.57 in shear, from a bulk modulus of 173 GPa, a shear modulus of 120 GPa and a density of 5.73 g/cm³. Its acoustic impedance is 43.7 MRayl.", "The three waves' speeds in km/s are 7.43, 4.82 and 4.49 along a; 7.56, 4.82 and 4.82 along c. Over all directions they range from 4.31 to 7.80.", "Debye temperature: 638 K, from a mean speed of 5.05 km/s, which is over the single crystal's directions and weights the slowest waves most.", "Cahill's model gives 1.31 W/(m K) at 300 K for the conductivity that its lattice would have as a glass, which is roughly the least that it could have.", "In r²SCAN+D3 it is a metal, whose electrons carry and scatter heat, so Slack's estimate is left out."]}, "run_times": {"this_calculation": ["r²SCAN+D3 relaxation in a fixed cell for the elastic constants, 4 runs (8 atoms, 2,904 k-points): from 13 s (3 steps) to 80 s (5 steps) on 16 vCPUs (AMD EPYC), summing to 3.0 min."]}}